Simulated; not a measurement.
{"step": "Si3H8* + F* → SiH3SiH2SiH2* + HF*", "face": "IrSi(011)", "about": "Part of a network of reactions for the thermal atomic layer deposition of IrSi on itself. The slab was cut from the crystal at rev-vdW-DF2's lattice (a = 5.556, b = 3.295, c = 6.265 Å), and is 7.4 Å thick, with its lowest 50% of atoms held and Si outermost. In rev-vdW-DF2 it had the lowest surface energy, by only 1 to 3%, of 38 endings of 9 low-index faces that aren't polar, each in its smallest cell, at chemical potentials midway between those of the film's equilibria with its two neighbouring solids. In rev-vdW-DF2's tests of this slab with Cl, CO and an adatom, a finer k-mesh than the energies' moved an energy of adsorption by up to 0.03 eV (1.6%), and more held layers by 0.07 eV (4.1%), where the percentages are of those energies' mean size.", "method": "Plane-wave PAW DFT in our DFT code. rev-vdW-DF2 made the structures and vibrations, from starts that learned potentials proposed, and r²SCAN+rVV10, optB88-vdW and RPBE are single points on those structures. optB88-vdW is close kin to rev-vdW-DF2, so their agreement shows little, and RPBE has no dispersion, so it binds large fragments too weakly. A star marks what is adsorbed. Each fragment is alone in its cell on a clean face, where a film that grows is crowded and rough. Energies are electronic, with no zero-point energy unless they say so. The slab is Ir48Si48, with its lowest 48 atoms held, in a cell of 1.57 nm² by 25 Å, with a dipole correction. Its k-mesh is 2×2 shifted for structures and 2×2 shifted for energies, which are extrapolated from a Gaussian smearing of 0.2 eV. Each energy had a search for lower electronic states. rev-vdW-DF2's also tested for a magnet, and the other methods have spin only where it found one. Wavenumbers are with the slab held still, so by the reduced mass the stretch of a bond to one of its atoms is too low, by up to about half where that atom is much the lighter. Reactants and products are each at their lowest found, and apart, from runs that aren't among those timed here. For a metal complex that any cycle doses, a whole silane, H2, O2, O3 and N2O, that is only among the forms in which it lands from the gas. Atoms count as bonded within 1.22 times the sum of their covalent radii plus 0.1 Å, and hollows of different stacking aren't told apart.", "search": "The learned potential PET-MAD began 18 scans and 40 guesses with the bonds half made, and refined the lowest, which it also tried at 24 other places. Another learned potential climbed from 32 copies of the lowest tops. DFT tried 2 of the lowest paths, and a lower one may exist. Moves between sites and conformers are taken to be faster than the step. One calculator jumped between all these structures, which is the likely cause of any warning on its trajectory's energy.", "known_errors": ["Against 15 barriers of small molecules on Ru, Rh, Ir and NiAl, derived from measurements (three are those of functionals that match molecular beams, one of them RPBE), the mean absolute error was 0.41 eV (46% of the mean size) in rev-vdW-DF2, 0.50 (55%) in r²SCAN+rVV10, 0.35 (39%) in optB88-vdW and 0.16 (18%) in RPBE. On average rev-vdW-DF2 put the 7 from the gas 0.56 eV (77%) too low, the 5 splittings on the surface 0.29 eV (31%) too low and the 3 recombinations 0.28 eV (22%) too high. In rev-vdW-DF2, 29 differences between them of over 0.2 eV (0.87 on average) were 58% off, and 86% had the right sign. So rev-vdW-DF2 missed our pass mark (0.2 eV and 25%, with differences under 50% off and 85% right in sign). RPBE met it. Trends between faces are barely tested. No measured case had a halogen, a precursor or a large ligand, or was on Mo or a silicide.", "A random 162 steps were searched again on PET-MAD alone, about three times as hard and from another seed. In rev-vdW-DF2 its top was over 0.1 eV lower (about 14% of a typical barrier) in 24, and that much higher in 11. Only 10 of the lower ones were converged saddles that lead to the products, and those were at most 0.5 eV lower.", "As a test of the program alone, VASP made r²SCAN+rVV10 single points on the same structures for 1099 steps of smaller fragments without spin. Its barriers differed from our DFT code's by a mean 0.004 eV (0.6% of their mean size), and by at most 0.03."], "outcome": "The top is a saddle that was converged on DFT's forces, with a negative curvature along its mode. DFT relaxations from its two sides gave the structures before and after it. Those could stop at 0.05 eV/Å, so either may be a shelf and no true minimum.", "top_above_the_reactants_eV": {"rev-vdW-DF2": 1.58, "r²SCAN+rVV10": 1.67, "optB88-vdW": 1.69, "RPBE": 1.62, "range": "0.11 eV, 7% of their mean size (0.11 eV without RPBE)"}, "reaction_energy_eV": {"rev-vdW-DF2": -0.46, "r²SCAN+rVV10": -0.57, "optB88-vdW": -0.21, "RPBE": -0.29, "range": "0.36 eV, 94% of their mean size (0.36 eV without RPBE)", "signs": "agree"}, "rates": {"about": "By transition-state theory, at kT/h over the highest in free energy of the top and the two sides, with no tunnelling, diffusion or count of equivalent paths. Where two fragments meet, a constant is per site, and is to be multiplied by both coverages. The adsorbate's atoms vibrate harmonically on a rigid slab, with imaginary modes and those under 50 cm⁻¹ raised to that, which understates the entropy of what is loosely bound.", "°C": [200, 300, 400], "forward": {"rev-vdW-DF2_zero_point_change_to_the_top_eV": -0.1, "rev-vdW-DF2_prefactor_over_the_top_at_300_°C_per_s": "1.5e+12", "log10_rate_constant_per_s": {"rev-vdW-DF2": [-3.6, -0.8, 1.1], "r²SCAN+rVV10": [-4.6, -1.6, 0.5], "optB88-vdW": [-4.8, -1.8, 0.3], "RPBE": [-4.1, -1.2, 0.8], "range": [1.2, 1.0, 0.8], "range_without_RPBE": [1.2, 1.0, 0.8]}}, "backward": {"rev-vdW-DF2_zero_point_change_to_the_top_eV": -0.17, "rev-vdW-DF2_prefactor_over_the_top_at_300_°C_per_s": "4.3e+12", "log10_rate_constant_per_s": {"rev-vdW-DF2": [-7.3, -3.8, -1.3], "r²SCAN+rVV10": [-9.4, -5.5, -2.8], "optB88-vdW": [-5.7, -2.5, -0.2], "RPBE": [-6.0, -2.7, -0.4], "range": [3.7, 3.0, 2.6], "range_without_RPBE": [3.7, 3.0, 2.6]}}}, "in_rev-vdW-DF2": {"apart": {"Si3H8*": "H to 1 Ir", "F*": "F to 1 Si", "HF*": "no bond to the slab", "SiH3SiH2SiH2*": "Si to 2 Ir; Si to 1 Ir and 1 Si; H to 1 Si"}, "along_the_path": {"before": {"eV_against_the_top_on_the_structures_mesh": -1.63, "parting_Si1–H4_Å": 1.5, "forming_H4–F12_Å": 3.59, "bonded": "H to 1 Ir; F to 1 Si"}, "top": {"eV_against_the_top_on_the_structures_mesh": 0.0, "parting_Si1–H4_Å": 1.92, "forming_H4–F12_Å": 1.25, "bonded": "Si to 1 Si; F to 1 Si"}, "after": {"eV_against_the_top_on_the_structures_mesh": -0.7, "parting_Si1–H4_Å": 2.69, "forming_H4–F12_Å": 0.97, "bonded": "Si to 1 Si; F to 1 Si"}}, "at_the_top": {"bonds_to_the_slab_Å": {"Si1–Si(s)": [2.49], "F12–Si(s)": [1.82]}, "own_bonds_Å": {"Si1–H2": 1.5, "Si1–H3": 1.51, "Si1–Si5": 2.36, "Si5–H6": 1.55, "Si5–H7": 1.5, "Si5–Si8": 2.35, "Si8–H9": 1.49, "Si8–H10": 1.5, "Si8–H11": 1.5, "H4–F12": 1.25}, "bader_charge_e": -0.47, "bader_charges_e": {"Si1": 1.14, "Si5": 1.17, "Si8": 2.0, "F12": -0.78}, "work_function_eV": {"clean": 4.95, "with_it": 4.7}, "largest_move_of_a_slab_atom_Å": 0.19, "wavenumbers_cm-1": "1213i 41 52 75 93 117 128 150 176 202 258 341 353 379 411 447 467 475 549 582 598 655 777 795 809 846 895 901 910 1781 2037 2111 2127 2139 2146 2155", "structure_Å": "Si1 0.00 0.00 2.57; H2 -0.23 1.41 3.01; H3 -0.65 -0.88 3.62; H4 -1.45 -0.98 1.77; Si5 2.26 -0.68 2.69; H6 2.98 -0.40 1.35; H7 2.97 0.18 3.70; Si8 2.40 -2.94 3.33; H9 1.30 -3.74 2.70; H10 3.72 -3.52 2.92; H11 2.27 -3.01 4.81; F12 -2.38 -1.82 1.80; Si(s) -0.36 0.13 0.11; Si(s) -2.74 -2.31 0.09"}}, "notes": ["Si3H8* is taken as it lands from the gas, with no full bond from its Si to the slab. A form with one may be much lower, and may be the one in which it lands on another face."], "run_times": ["a search for a fragment's poses with the learned potential PET-MAD (107 atoms): 722 s on 16 vCPUs (AMD EPYC).", "a search for a step's saddles with the learned potential PET-MAD (108 atoms): 2,964 s on 16 vCPUs (AMD EPYC).", "rev-vdW-DF2 search for a saddle and its ends in our DFT code, with the learned potential PET-MAD choosing the steps, 2 runs (108 atoms): 533 to 553 s each on 16 vCPUs (AMD EPYC).", "rev-vdW-DF2 relaxation of a slab in our DFT code (96 atoms): 55 s on 16 vCPUs (AMD EPYC).", "rev-vdW-DF2 single point on a slab in our DFT code, with a search for lower electronic states, 3 runs (96 to 108 atoms): 29 to 358 s each on 16 vCPUs (AMD EPYC).", "r²SCAN+rVV10 single point on a slab in our DFT code, with a search for lower electronic states, 2 runs (96 to 108 atoms): 116 to 148 s each on 16 vCPUs (AMD EPYC).", "optB88-vdW single point on a slab in our DFT code, with a search for lower electronic states, 2 runs (96 to 108 atoms): 31 to 37 s each on 16 vCPUs (AMD EPYC).", "RPBE single point on a slab in our DFT code, with a search for lower electronic states, 2 runs (96 to 108 atoms): 21 to 41 s each on 16 vCPUs (AMD EPYC, Intel Xeon).", "searches for saddles and their ends with a learned potential, and not DFT (108 atoms): 26 s on one shared H100.", "rev-vdW-DF2 force constants of an adsorbate by finite differences in our DFT code, 2 runs (108 atoms): 679 to 682 s each on 16 vCPUs (AMD EPYC)."]}